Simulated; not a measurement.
{"formula": "Mg4Pt2GeSi", "space_group": "P-6m2", "property": "relaxed structure and formation energy", "method": {"name": "r²SCAN", "program": "dft", "known_error": "On alloys and other crystals with few anions or none in our tests, it missed measured formation enthalpies by 0.05 eV per atom and volumes by 1.5% on average. Its competing phases and elements may have used any of our builds. Put on one zero, their energies agreed within 0.13 meV per atom in nine of ten, but about one magnetic run in fifty ended in another state."}, "notes": ["A learned potential took the relaxation's first steps, and DFT finished it. No distortion of lower symmetry was looked for, except any that an order of spins or orbitals brings, so the crystal may be unstable against one.", "The values with spin–orbit coupling rest on a further run, with no atom moved. All the others leave it out.", "The hull is built from a list of measured and predicted phases of these elements, in the same method. Most of those were relaxed by a learned potential and then loosely by DFT, which in a few left the potential's cell as it was.", "In our tests the cohesive energies of 22 transition metals missed by 0.4 eV per atom on average, and a compound carries its elements' errors in proportion.", "The states at the Fermi level are averaged over about 0.1 eV.", "A label such as Mg1 counts that element's sites, in the structure's order.", "Our list of phases has no other structure of this formula, so none was compared."], "structure": {"cell": {"a": 4.328, "c": 8.497}, "sites": [["Mg", "2g", 0, 0, 0.335], ["Mg", "2h", "1/3", "2/3", 0.1667], ["Pt", "1a", 0, 0, 0], ["Pt", "1d", "1/3", "2/3", 0.5], ["Ge", "1e", "2/3", "1/3", 0], ["Si", "1f", "2/3", "1/3", 0.5]], "relaxed_in": "r²SCAN", "before_relaxation": {"source": "a calculated one from the Open Quantum Materials Database", "space_group": "P-6m2", "cell": {"a": 4.365, "c": 8.52}, "sites": [["Mg", "2g", 0, 0, 0.3338], ["Mg", "2h", "1/3", "2/3", 0.1685], ["Pt", "1a", 0, 0, 0], ["Pt", "1d", "1/3", "2/3", 0.5], ["Ge", "1e", "2/3", "1/3", 0], ["Si", "1f", "2/3", "1/3", 0.5]]}}, "values": {"formation_energy_eV_per_atom": -0.63, "energy_above_hull_meV_per_atom": 42, "cohesive_energy_eV_per_atom": 3.97, "band_gap_eV": 0.0, "states_at_fermi_level_per_eV_per_atom": 0.2, "unenhanced_sommerfeld_coefficient_mJ_per_K2_per_mol_of_atoms": 0.46, "density_g_per_cm3": 7.09, "volume_Å3_per_atom": 17.23, "magnetic_order": "none", "formation_energy_with_spin_orbit_eV_per_atom": -0.623, "band_gap_with_spin_orbit_eV": 0.0, "states_at_fermi_level_with_spin_orbit_per_eV_per_atom": 0.19, "dimensions_of_bonding": 3, "is_polar": false, "nearest_neighbours_Å": {"Pt–Ge": 2.5, "Pt–Si": 2.5, "Mg–Mg": 2.8, "Mg–Pt": 2.83}, "neighbours": {"Mg1": "4 Mg (1 at 2.80 and 3 at 2.88 Å), 4 Pt (1 at 2.85 and 3 at 2.86 Å) and 3 Si at 2.86 Å", "Mg2": "4 Pt (1 at 2.83 and 3 at 2.87 Å), 4 Mg (1 at 2.83 and 3 at 2.88 Å) and 3 Ge at 2.87 Å", "Pt1": "3 Ge at 2.50 Å and 8 Mg (2 at 2.85 and 6 at 2.87 Å)", "Pt2": "3 Si at 2.50 Å and 8 Mg (2 at 2.83 and 6 at 2.86 Å)", "Ge": "3 Pt at 2.50 Å and 6 Mg at 2.87 Å", "Si": "3 Pt at 2.50 Å and 6 Mg at 2.86 Å"}, "lowest_mixture_of_other_formulas": [{"formula": "Mg4Pt4Si3", "space_group": "C2/c", "share_of_atoms": 0.458, "formation_energy_eV_per_atom": -0.844, "structure_is_by_analogy": true}, {"formula": "Mg2Ge", "space_group": "Fm-3m", "share_of_atoms": 0.312, "formation_energy_eV_per_atom": -0.351, "structure_is_from": "the Materials Project"}, {"formula": "Mg3Pt2", "space_group": "C2/c", "share_of_atoms": 0.156, "formation_energy_eV_per_atom": -0.82, "structure_is_from": "our own calculations"}, {"formula": "Mg3Pt2Ge2", "space_group": "Pbcm", "share_of_atoms": 0.073, "formation_energy_eV_per_atom": -0.648, "structure_is_by_analogy": true}], "energy_above_that_mixture_meV_per_atom": 42}, "notes_on_the_results": {"notes": ["The formation energy is relative to hcp Mg, fcc Pt, diamond Ge and diamond Si.", "No moments survive from a start with parallel spins."]}, "run_times": {"relaxation_and_ground_state": ["The learned potential PET-MAD, first guess at the structure, which DFT may not use (8 atoms): 15 s on 4 vCPUs (AMD EPYC).", "r²SCAN single point, 4 runs (8 atoms): from 7 s (320 k-points, light settings) to 16 s (864 k-points) on 4 vCPUs (AMD EPYC), summing to 45 s.", "r²SCAN relaxation (8 atoms, 405 k-points, 5 steps): 17 s on 4 vCPUs (AMD EPYC).", "r²SCAN single point with band energies (8 atoms, 405 k-points, bands at 147 k-points): 23 s on 4 vCPUs (AMD EPYC).", "r²SCAN single point with density of states (8 atoms, 196 k-points, 1,568-point k-mesh for the density of states): 16 s on 4 vCPUs (AMD EPYC).", "r²SCAN+SOC single point with density of states (8 atoms, 196 k-points, 1,568-point k-mesh for the density of states): 18 s on 16 vCPUs (AMD EPYC).", "Together these used 13 vCPU-minutes."]}}